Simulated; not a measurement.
{"formula": "Nb2RhIr3", "space_group": "Cmmm", "property": "Mössbauer parameters", "of": {"nucleus": "193Ir"}, "method": {"name": "r²SCAN", "program": "dft", "known_error": "These runs use's own PAW data, which differ from the ground state's."}, "notes": ["Spin–orbit coupling is left out, which can move the gradients at and beside Ir. In our tests it moved some heavy elements' by next to nothing, and Bi's in Bi₂Se₃ by over half."], "values": {"sites": {"Ir1": {"isomer_shift_mm_per_s": 0.91, "quadrupole_splitting_mm_per_s": 0.43, "Vzz_1e21_V_per_m2": 2.73, "asymmetry": 0.41, "Vzz_axis": "along c"}, "Ir2": {"isomer_shift_mm_per_s": 0.78, "quadrupole_splitting_mm_per_s": 0.29, "Vzz_1e21_V_per_m2": 1.86, "asymmetry": 0.31, "Vzz_axis": "along c"}}, "mean_isomer_shift_mm_per_s": 0.82}, "structure": {"cell": {"a": 3.93, "b": 12.019, "c": 3.85}, "sites": [["Nb", "4i", 0, 0.3439, 0], ["Rh", "2a", 0, 0, 0], ["Ir", "2c", 0.5, 0, 0.5], ["Ir", "4j", 0, 0.1657, 0.5]], "relaxed_in": "r²SCAN", "starting_structure": "a calculated one from the Alexandria database"}, "ground_state": {"method": "r²SCAN", "program": "dft", "energy_above_hull_meV_per_atom": 3, "magnetic_order": "none"}, "notes_on_the_results": {"notes": ["The parameters are for atoms at rest. Velocities are for the γ ray of 73 keV. The splitting has the sign of eQVzz, for the ground level's tabulated quadrupole moment Q of +751 mb (Stone, IAEA, INDC(NDS)-0833, 2021). A site's number counts its element's sites in the structure's order.", "By Löwdin's projections in the DFT code, Ir1's d orbitals hold 7.92 electrons, and dxy + dx²−y² − (dxz + dyz)/2 − dz² is −0.03, with z along the axis of Vzz; Ir2's d orbitals hold 7.91 electrons, and dxy + dx²−y² − (dxz + dyz)/2 − dz² is −0.06, with z along the axis of Vzz. These counts move charge from anions to cations, so they compare only between sites with like neighbours, and to about 0.03 electron. A positive imbalance makes Vzz more positive, but uneven p orbitals, which aren't counted, often outweigh it.", "The isomer shift is against Ir metal, from the density at the nucleus by a straight line that is fitted to the measured shifts of 7 sites. So few sites make the known error itself unsure, and five of them are complex ions, which we calculated in salts of our own choice."]}, "run_times": {"this_property": ["r²SCAN single point with electric field gradients (6 atoms, 4,500 k-points): 2.1 min on 4 vCPUs (Intel Xeon).", "r²SCAN single point with electric field gradients on a coarser k-mesh as a check (6 atoms, 2,080 k-points): 69 s on 4 vCPUs (Intel Xeon).", "r²SCAN single point (6 atoms, 972 k-points): 21 s on 4 vCPUs (AMD EPYC).", "Together these used 14 vCPU-minutes."]}}